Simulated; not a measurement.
{"formula": "FeZn5", "space_group": "Cmmm", "property": "relaxed structure and formation energy", "method": {"name": "r²SCAN", "program": "dft", "known_error": "On magnetic metals in our tests, it missed measured formation enthalpies by 0.08 eV per atom and volumes by 2% on average. Its competing phases and elements may have used any of our builds. Put on one zero, their energies agreed within 0.13 meV per atom in nine of ten, but about one magnetic run in fifty ended in another state."}, "notes": ["A learned potential took the relaxation's first steps, and DFT finished it. No distortion of lower symmetry was looked for, except any that an order of spins or orbitals brings, so the crystal may be unstable against one.", "The hull is built from a list of measured and predicted phases of these elements, in the same method. Most of those were relaxed by a learned potential and then loosely by DFT, which in a few left the potential's cell as it was.", "In our tests the cohesive energies of 22 transition metals missed by 0.4 eV per atom on average, and a compound carries its elements' errors in proportion.", "The states at the Fermi level are averaged over about 0.1 eV.", "A label such as Zn1 counts that element's sites, in the structure's order.", "The formation energy is relative to ferromagnetic bcc Fe and hcp Zn.", "r²SCAN puts the magnetic metals Cr, Fe and Co too low in energy beside many of their compounds, so one that has been made can seem unstable, most of all where that element is among its competing phases. In our tests, the formation energies of CoSb, Co₂P, Zr₂Co, HfCo₂, FeGe, FeSi and Cr₃Si lay about 0.1 to 0.2 eV per atom above measured ones, but those of Pt's alloys with Cr or Fe (CrPt₃, FePt, FePt₃ and Fe₃Pt) lay about as far below.", "r²SCAN can give a metal moments that are too large, or that the real one lacks, and can choose the wrong order."], "values": {"formation_energy_eV_per_atom": -0.004, "energy_above_hull_meV_per_atom": 14, "cohesive_energy_eV_per_atom": 2.01, "band_gap_eV": 0.0, "states_at_fermi_level_per_eV_per_atom": 0.25, "unenhanced_sommerfeld_coefficient_mJ_per_K2_per_mol_of_atoms": 0.59, "density_g_per_cm3": 7.91, "volume_Å3_per_atom": 13.39, "magnetic_order": "antiferromagnetic", "kind_of_order_is_decided_in_this_method": true, "net_moment_μB_per_formula_unit": 0.0, "dimensions_of_bonding": 3, "is_polar": false, "nearest_neighbours_Å": {"Fe–Zn": 2.63, "Zn–Zn": 2.63}, "neighbours": {"Fe": "12 Zn (4 at 2.63, 4 at 2.66 and 4 at 2.67 Å) [cuboctahedron]", "Zn1": "8 Zn (4 at 2.63 and 4 at 2.66 Å) and 4 Fe at 2.67 Å [cuboctahedron]", "Zn2": "2 Fe at 2.66 Å and 10 Zn (2 at 2.66, 6 at 2.67 and 2 at 2.69 Å) [cuboctahedron]", "Zn3": "10 Zn at 2.63 to 2.72 Å and 2 Fe at 2.63 Å [cuboctahedron]"}, "shortest_distances_of_other_pairs_Å": {"Fe–Fe": 3.78}, "lowest_mixture_of_other_formulas": [{"formula": "FeZn13", "space_group": "C2/m", "share_of_atoms": 0.597, "formation_energy_eV_per_atom": -0.009, "structure_is_from": "the Materials Project"}, {"formula": "Fe4Zn9", "space_group": "I-43m", "share_of_atoms": 0.403, "formation_energy_eV_per_atom": -0.031, "structure_is_from": "the Materials Project"}], "energy_above_that_mixture_meV_per_atom": 14}, "structure": {"cell": {"a": 3.78, "b": 11.241, "c": 3.781}, "sites": [["Fe", "2a", 0, 0, 0], ["Zn", "2c", 0.5, 0, 0.5], ["Zn", "4i", 0, 0.3337, 0], ["Zn", "4j", 0, 0.1629, 0.5]], "relaxed_in": "r²SCAN", "before_relaxation": {"source": "a calculated one from the Alexandria database", "space_group": "Cmmm", "cell": {"a": 3.815, "b": 11.326, "c": 3.834}, "sites": [["Fe", "2a", 0, 0, 0], ["Zn", "2c", 0.5, 0, 0.5], ["Zn", "4i", 0, 0.3348, 0], ["Zn", "4j", 0, 0.1619, 0.5]]}}, "notes_on_the_results": {"notes": ["Learned potentials relaxed some other structures of this formula and put them higher, and DFT didn't calculate them. The nearest is in space group F-43m, and is estimated to lie about 150 meV per atom higher.", "The relaxed crystal is itself among the listed phases, one from Alexandria."]}, "run_times": {"relaxation_and_ground_state": ["The learned potential PET-OMat, first guess at the structure, which DFT may not use (6 atoms): 11 s on 4 vCPUs (Intel Xeon).", "r²SCAN single point, 8 runs: from 7 s (6 atoms, 100 k-points, spin-polarised) to 17 s (12 atoms, 200 k-points, spin-polarised, light settings) on 4 vCPUs (AMD EPYC), summing to 96 s.", "r²SCAN single point, 5 runs (spin-polarised): from 7 s (12 atoms, 320 k-points, light settings) to 12 s (12 atoms, 616 k-points) on 16 vCPUs (AMD EPYC), summing to 47 s.", "r²SCAN relaxation, 3 runs (spin-polarised): from 12 s (6 atoms, 480 k-points, 6 steps) to 15 s (12 atoms, 270 k-points, 5 steps) on 16 vCPUs (AMD EPYC), summing to 40 s.", "r²SCAN single point with band energies (12 atoms, 616 k-points, bands at 270 k-points, spin-polarised): 21 s on 16 vCPUs (AMD EPYC).", "Together these used 36 vCPU-minutes."]}}